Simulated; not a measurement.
{"formula": "BiMn2OsO8", "space_group": "Cmmm", "property": "plasma frequency and Fermi velocity", "method": {"name": "r²SCAN+U (U = 1.7 eV on Mn)", "program": "The DFT code and BoltzTraP2 26.3.1", "known_error": "In our tests on 28 metals, its plasma frequencies missed the measured ones by 13% in the median and were mostly too high, most of all in the magnets Fe and FeSn, at 1.7 and 2.6 times the measured."}, "notes": ["BoltzTraP2 interpolated the bands from 855 irreducible k-points. The sums over the Fermi surface are at 300 K, without spin–orbit coupling. The plasma frequency is Drude's, unscreened. All electrons are taken to have one mean free path λ, which isn't calculated. Correlations that make electrons heavier are left out.", "These figures depend on the U, and this method can leave a real Mott insulator metallic.", "These are the figures of the magnetic order that is given, and can change much with that order.", "The remaining notes are on the crystal's structure and ground state.", "The magnetic orders were compared without spin–orbit coupling, which is strong on Os, and can change which is lowest.", "r²SCAN+U can choose the wrong magnetic order, or give one to a crystal that really has none."], "caution": "The crystal's structure or ground state is in some doubt; see the notes after the results.", "values": {"plasma_frequency_eV": 1.57, "rms_fermi_velocity_1e5_m_per_s": 2.39, "resistivity_times_mean_free_path_1e-16_ohm_m2": 50.7, "lowest_plasma_frequency_eV": 1.44, "highest_plasma_frequency_eV": 1.76, "resistivity_times_mean_free_path_along_best_axis_1e-16_ohm_m2": 41.8, "resistivity_times_mean_free_path_along_worst_axis_1e-16_ohm_m2": 57.0}, "structure": {"cell": {"a": 6.537, "b": 6.464, "c": 6.504}, "sites": [["Bi", "2a", 0, 0, 0], ["Mn", "4l", 0, 0.5, 0.2551], ["Os", "2d", 0, 0, 0.5], ["O", "4g", 0.3199, 0, 0], ["O", "4h", 0.2842, 0, 0.5], ["O", "8n", 0, 0.1999, 0.2756]], "relaxed_in": "r²SCAN+U (U = 1.7 eV on Mn)", "starting_structure": "a calculated one from the Alexandria database"}, "ground_state": {"method": "r²SCAN+U", "program": "dft", "energy_above_hull_meV_per_atom": 94, "magnetic_order": "antiferromagnetic", "kind_of_order_is_decided_in_this_method": false}, "notes_on_the_results": {"notes": ["The plasma frequency is 1.76 eV along c, 1.50 along a and 1.44 along b, with a root mean square of 1.57. On their own k-mesh, these sums have 0.19 states per eV and atom at the Fermi level.", "The resistivity times λ is 41.8 × 10⁻¹⁶ Ω m² along c, 56.5 along a and 57.0 along b, with a harmonic mean of 50.7.", "The remaining notes are on the crystal's structure and ground state.", "The crystal comes out as a metal with its U, which suits insulators: a U favours moments, and an order of charges or orbitals that would open a gap can be missed."]}, "run_times": {"this_property": ["r²SCAN+U single point with band energies, 8 runs (24 atoms, 320 k-points, spin-polarised): from 46 s (bands at 54 k-points) to 2.7 min (bands at 320 k-points) on 16 vCPUs (Intel Xeon), summing to 13 min.", "BoltzTraP2, band interpolation and Boltzmann transport, 4 runs (24 atoms, 14 bands): from 5 s (54 irreducible k-points) to 10 s (855 irreducible k-points) on 4 vCPUs (AMD EPYC), summing to 27 s.", "Together these used 3.5 vCPU-hours."]}}